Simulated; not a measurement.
{"material": "Pbam Ru₅Si₃(110) on Pm-3m MgAu(110)", "family": "joints between two conductors", "design": {"substrate": "MgAu", "film": "Ru5Si3", "fit": 1}, "method": "One abrupt interface between two stoichiometric slabs in vacuum, at 0 K, with the film strained to the substrate. Indices are on the axes of each space group's standard setting. Each crystal was relaxed beforehand in r²SCAN+rVV10 in VASP. The learned potential PET-MAD ranked its faces and endings, and with D3 chose the arrangement, and but for magnetic metals and some other magnets set the film's thinning and inner displacements and each slab's far face, which DFT holds as they are. r²SCAN+rVV10 in our DFT code (PAW, 480 eV, dipole correction) relaxed up to 6 Å on each side of the interface, and the same atoms of each slab alone, for up to three pairs of endings. The values are those of the pair with the highest work of separation less the cost of its two cuts, which is the potential's less what the bare slabs gain in DFT.", "check_against_measurements": {"summary": "The works were compared with published values for 30 pairs. The 6 pairs of solid elements, whose values rest on estimated surface energies, were 0.27 J/m² off (root mean square), but the 24 of a metal on a carbide, nitride or boride, mostly measured as liquid drops and then raised by 28% (the median by which the solid metals' calculated surface energies exceed their liquids' measured surface tensions), were 1.3 J/m² too high on average, and their differences hardly beat predicting none (1.15 against 1.26 J/m²). The work functions of 41 faces, nearly all of elements, were 0.31 eV off, and 0.11 eV too low on average. Works between other compounds, and the distance, are unchecked. About a fifth of the library was added after this comparison: most of its magnets, ordered alloys and semimetals, every crystal of over 24 atoms, and those with Pr, Nd or a noble gas.", "properties": {"work of separation": {"bar": "missed, with an error in a change of 1.18 J/m², against a bar of 0.45 and 1.44 for predicting no change", "least_change_taken_as_resolved": "1.45 J/m²"}, "contact potential": {"bar": "missed, with an error in a change of 0.41 eV, against a bar of 0.30 and 0.82 for predicting no change", "least_change_taken_as_resolved": "0.45 eV"}}}, "warnings": ["Nothing tests how far the two crystals would react in time, or whether this interface could be grown. Other faces, endings or oxygen contents can give very different values."], "substrate": {"formula": "MgAu", "space_group": "Pm-3m", "lattice_lengths_A": [3.253, 3.253, 3.253], "face": "(110)", "cells_in_the_ending": 1, "outer_planes_before_relaxing": "MgAu, MgAu at 2.3 Å", "on_the_relaxed_bare_face": "each element's outermost atom lies at a depth of 0.0 Å for Mg and 0.2 Å for Au", "bare_work_function_eV": 4.14}, "film": {"formula": "Ru5Si3", "space_group": "Pbam", "lattice_lengths_A": [5.232, 9.775, 4.016], "face": "(110)", "cells_in_the_ending": 1, "outer_planes_before_relaxing": "Ru₂, RuSi₂ at 0.4 Å, Ru at 0.6 Å, RuSi at 1.5 Å", "on_the_relaxed_bare_face": "each element's outermost atom lies at a depth of 0.0 Å for Ru and 0.1 Å for Si", "note": "The lattice lengths are the unstrained crystal's, and the bare levels the strained film's.", "bare_work_function_eV": 4.82}, "fit": "2 cells of Ru₅Si₃(110) on 6 of MgAu(110), with [001] along [1-12], in 89.8 Å² and 156 atoms; the film is strained by +1.7% and −0.8% in the plane and −0.1% along its normal", "values": {"work_of_separation_J_per_m2": 2.74, "shortest_distance_across_A": 2.53, "contact_potential_eV": 0.68}, "standard_errors": {"work_of_separation_J_per_m2": 0.16, "contact_potential_eV": 0.06, "shortest_distance_across_A": 0.03}, "definitions": {"work_of_separation_J_per_m2": "The energy to part the interface into two relaxed slabs, with the film still strained.", "shortest_distance_across_A": "The shortest distance between an atom of the substrate and one of the film.", "contact_potential_eV": "The film's work function less the substrate's, on the bare faces that join.", "standard_errors": "Rough allowances for tied endings, a field in a slab, charge in r²SCAN's bands or a semimetal's gap on the k-mesh. They aren't statistical, and leave out the method's own error."}, "search": ["the learned potential PET-MAD, with D3's dispersion, relaxed 48 placings of 3 pairs of endings, and has a work of separation of 2.99 J/m² for this one", "MgAu ends, before relaxing and in one cell of its face, in MgAu, MgAu at 2.3 Å", "Ru₅Si₃ ends, before relaxing and in one cell of its face, in Ru₂, RuSi₂ at 0.4 Å, Ru at 0.6 Å, RuSi at 1.5 Å"], "other_endings": ["in the same DFT with Ru₅Si₃ ending in Ru, Ru₂Si₂ at 0.5 Å, Ru at 1.1 Å, RuSi at 1.7 Å, which ranks 0.06 J/m² behind: contact potential +0.56 eV and work of separation 2.77 J/m², with a bare work function of 4.69 eV for Ru₅Si₃ and Ru–Mg nearest across (its joined cell's furthest atom, of Mg, moved 0.78 Å)", "in the same DFT with Ru₅Si₃ ending in RuSi, Ru at 0.7 Å, Ru₂Si₂ at 1.2 Å, Ru at 1.8 Å, which ranks 0.31 J/m² behind: contact potential +0.68 eV and work of separation 2.43 J/m², with a bare work function of 4.81 eV for Ru₅Si₃ and Si–Au nearest across (its joined cell's furthest atom, of Au, moved 0.62 Å)", "another pair of endings ties with the first, in this ranking or in the potential's alone, so its values could have come first"], "bonding": "shortest distance across 2.53 Å (Si–Au, the film's atom first); contacts within 1.17 times their covalent radii and 0.7 Å of both atoms' shortest: Si–Au 4.5 per nm² at 2.53–2.76 Å, Ru–Mg 13.4 per nm² at 2.56–3.29 Å, Si–Mg 5.6 per nm² at 2.71–2.93 Å, Ru–Au 13.4 per nm² at 2.74–3.06 Å", "structure": {"cell_A": [[6.507, 4.601, 0.0], [-6.507, 9.202, 0.0], [0.0, 0.0, 38.4]], "symbols": "Mg Au Mg Au Mg Au Mg Au Mg Au Mg Au Mg Au Mg Au Mg Au Mg Au Mg Au Mg Au Mg Au Mg Au Mg Au Mg Au Mg Au Mg Au Mg Au Mg Au Mg Au Mg Au Mg Au Mg Au Mg Au Mg Au Mg Au Mg Au Mg Au Mg Au Si Ru Ru Si Ru Ru Si Ru Ru Si Ru Ru Si Si Ru Ru Si Ru Ru Si Ru Ru Si Ru Ru Si Ru Ru Si Si Ru Ru Si Ru Ru Si Ru Ru Si Ru Ru Si Ru Ru Si Si Ru Ru Si Ru Ru Si Ru Ru Si Ru Ru Si Ru Ru Si Si Ru Ru Si Ru Ru Si Ru Ru Si Ru Ru Si Ru Ru Si Si Ru Ru Si Ru Ru Si Ru Ru Si Ru Ru Si Ru Ru Si Si Ru Ru", "substrate_atoms": 60, "positions_from_the_learned_potential_A": [[3.25, 9.2, 7.24], [-1.63, 6.9, 7.4], [-3.26, 6.9, 9.6], [-1.63, 4.6, 9.59], [-3.25, 4.6, 11.89], [-1.63, 6.9, 11.89], [-3.26, 6.96, 14.13], [-1.54, 4.65, 14.07], [-3.13, 4.77, 16.22], [-1.55, 7.01, 16.36], [-3.25, 9.2, 7.24], [-1.63, 11.5, 7.4], [3.25, 2.3, 9.6], [-1.63, 9.2, 9.59], [-3.25, 9.2, 11.89], [-1.63, 11.5, 11.89], [-3.24, 11.43, 14.23], [-1.6, 9.21, 14.4], [-3.47, 9.06, 16.76], [-1.6, 11.26, 16.56], [6.51, 4.6, 7.24], [1.63, 2.3, 7.4], [-0.0, 2.3, 9.6], [-4.88, 9.2, 9.59], [0.0, 0.0, 11.89], [1.63, 2.3, 11.89], [-0.05, 2.3, 14.21], [-4.93, 9.21, 14.28], [-0.1, 13.71, 16.58], [1.51, 2.24, 16.43], [-0.0, 4.6, 7.24], [1.63, 6.9, 7.4], [-0.0, 6.9, 9.6], [1.62, 4.6, 9.59], [-0.0, 4.6, 11.89], [1.63, 6.9, 11.89], [0.07, 6.92, 14.18], [1.68, 4.52, 14.17], [0.06, 4.67, 16.38], [1.81, 6.94, 16.43], [-0.0, 9.2, 7.24], [1.63, 11.5, 7.4], [-0.0, 11.5, 9.6], [1.62, 9.2, 9.59], [-0.0, 9.2, 11.89], [-4.88, 6.9, 11.89], [-0.09, 11.52, 14.15], [1.53, 9.24, 14.24], [0.2, 9.12, 16.83], [1.52, 11.47, 16.31], [3.25, 4.6, 7.24], [4.88, 6.9, 7.4], [3.25, 6.9, 9.6], [4.88, 4.6, 9.59], [3.25, 4.6, 11.89], [-1.63, 2.3, 11.89], [3.25, 6.93, 14.13], [4.87, 4.63, 14.2], [3.34, 4.38, 16.42], [4.7, 6.88, 16.49], [3.55, 4.75, 31.16], [-1.55, 11.95, 30.95], [0.87, 5.09, 30.72], [-0.11, 9.92, 30.0], [-0.83, 7.49, 30.07], [2.4, 2.92, 30.0], [1.71, 7.35, 30.11], [-2.53, 9.89, 29.69], [2.98, 5.55, 29.04], [4.53, 3.36, 28.78], [0.34, 5.83, 28.21], [0.91, 8.48, 28.11], [1.71, 3.89, 27.8], [-1.54, 8.49, 27.9], [-0.67, 10.71, 27.61], [-3.4, 11.12, 27.53], [2.12, 6.76, 26.78], [3.67, 4.57, 26.58], [-0.61, 7.19, 26.12], [-1.51, 11.88, 25.62], [-2.25, 9.49, 25.58], [1.0, 4.9, 25.58], [0.26, 9.4, 25.52], [2.62, 2.59, 25.05], [1.59, 7.51, 24.54], [3.15, 5.33, 24.35], [-1.1, 7.84, 23.6], [-0.56, 10.54, 23.53], [0.29, 5.9, 23.34], [-2.95, 10.49, 23.25], [4.37, 3.58, 23.04], [1.66, 3.95, 22.98], [0.63, 8.85, 22.18], [2.3, 6.51, 22.12], [-2.0, 9.18, 21.42], [3.59, 4.69, 21.02], [2.84, 2.33, 21.0], [-0.41, 6.86, 21.17], [-1.07, 11.32, 20.8], [1.16, 4.66, 20.5], [0.36, 9.26, 19.74], [1.71, 7.24, 19.98], [-2.55, 10.11, 18.98], [4.54, 3.41, 18.93], [-1.39, 8.13, 18.76], [2.13, 3.34, 18.77], [2.89, 5.68, 18.63], [0.02, 6.3, 18.56], [0.3, 2.44, 31.16], [-4.8, 9.65, 30.95], [4.12, 7.39, 30.72], [-3.36, 7.62, 30.0], [2.42, 9.79, 30.07], [5.65, 5.22, 30.0], [-1.54, 5.05, 30.11], [0.73, 12.19, 29.69], [-0.28, 3.25, 29.04], [1.28, 1.06, 28.78], [3.6, 8.13, 28.21], [-2.35, 6.18, 28.11], [4.96, 6.19, 27.8], [1.72, 10.79, 27.9], [-3.92, 8.4, 27.61], [-0.15, 13.42, 27.53], [-1.13, 4.46, 26.78], [0.42, 2.26, 26.58], [2.64, 9.49, 26.12], [-4.76, 9.58, 25.62], [1.01, 11.79, 25.58], [4.26, 7.2, 25.58], [-2.99, 7.1, 25.52], [5.87, 4.89, 25.05], [-1.66, 5.21, 24.54], [-0.11, 3.03, 24.35], [2.16, 10.14, 23.6], [-3.81, 8.24, 23.53], [3.54, 8.2, 23.34], [0.3, 12.78, 23.25], [1.13, 1.27, 23.01], [4.94, 6.26, 23.0], [-2.6, 6.5, 22.24], [-0.97, 4.24, 22.09], [1.22, 11.44, 21.43], [0.36, 2.38, 20.99], [6.09, 4.58, 21.01], [2.85, 9.14, 21.18], [-4.34, 8.99, 20.94], [4.45, 6.95, 20.54], [-2.96, 6.94, 19.88], [-1.47, 4.89, 19.84], [0.66, 12.29, 18.93], [-5.16, 10.15, 18.97], [2.0, 10.42, 18.58], [5.36, 5.64, 18.82], [-0.26, 3.24, 18.57], [3.22, 8.43, 18.59]], "relaxed_positions_A": [[3.25, 9.2, 7.24], [-1.63, 6.9, 7.4], [-3.26, 6.9, 9.6], [-1.63, 4.6, 9.59], [-3.25, 4.6, 11.89], [-1.63, 6.9, 11.89], [-3.26, 6.98, 14.15], [-1.55, 4.65, 14.12], [-3.12, 4.81, 16.27], [-1.51, 7.03, 16.36], [-3.25, 9.2, 7.24], [-1.63, 11.5, 7.4], [3.25, 2.3, 9.6], [-1.63, 9.2, 9.59], [-3.25, 9.2, 11.89], [-1.63, 11.5, 11.89], [-3.25, 11.44, 14.24], [-1.59, 9.23, 14.46], [-3.46, 9.04, 16.79], [-1.62, 11.29, 16.6], [6.51, 4.6, 7.24], [1.63, 2.3, 7.4], [-0.0, 2.3, 9.6], [-4.88, 9.2, 9.59], [0.0, 0.0, 11.89], [1.63, 2.3, 11.89], [-0.04, 2.31, 14.24], [-4.94, 9.21, 14.31], [-0.11, 13.74, 16.58], [1.56, 2.22, 16.47], [-0.0, 4.6, 7.24], [1.63, 6.9, 7.4], [-0.0, 6.9, 9.6], [1.62, 4.6, 9.59], [0.0, 4.6, 11.89], [1.63, 6.9, 11.89], [0.08, 6.93, 14.18], [1.67, 4.56, 14.19], [0.08, 4.69, 16.42], [1.8, 6.95, 16.49], [-0.0, 9.2, 7.24], [1.63, 11.5, 7.4], [-0.0, 11.5, 9.6], [1.62, 9.2, 9.59], [0.0, 9.2, 11.89], [-4.88, 6.9, 11.89], [-0.1, 11.54, 14.16], [1.53, 9.27, 14.28], [0.19, 9.13, 16.88], [1.47, 11.5, 16.33], [3.25, 4.6, 7.24], [4.88, 6.9, 7.4], [3.25, 6.9, 9.6], [4.88, 4.6, 9.59], [3.25, 4.6, 11.89], [-1.63, 2.3, 11.89], [3.25, 6.96, 14.15], [4.84, 4.66, 14.22], [3.33, 4.4, 16.44], [4.68, 6.91, 16.53], [3.56, 4.7, 31.24], [-1.53, 11.9, 31.03], [0.89, 5.04, 30.8], [-0.09, 9.87, 30.07], [-0.81, 7.45, 30.15], [2.41, 2.88, 30.07], [1.73, 7.31, 30.18], [-2.51, 9.85, 29.76], [2.99, 5.51, 29.12], [4.54, 3.32, 28.85], [0.36, 5.79, 28.28], [0.92, 8.44, 28.18], [1.73, 3.85, 27.88], [-1.52, 8.44, 27.98], [-0.65, 10.66, 27.68], [-3.38, 11.08, 27.6], [2.14, 6.72, 26.86], [3.69, 4.52, 26.65], [-0.6, 7.15, 26.19], [-1.49, 11.84, 25.7], [-2.23, 9.45, 25.65], [1.02, 4.85, 25.66], [0.28, 9.36, 25.6], [2.63, 2.55, 25.12], [1.61, 7.46, 24.62], [3.16, 5.28, 24.43], [-1.08, 7.79, 23.67], [-0.54, 10.5, 23.6], [0.31, 5.85, 23.41], [-2.93, 10.44, 23.32], [4.38, 3.54, 23.12], [1.67, 3.9, 23.04], [0.62, 8.83, 22.24], [2.31, 6.48, 22.19], [-2.0, 9.15, 21.43], [3.59, 4.68, 21.14], [2.85, 2.33, 21.08], [-0.39, 6.82, 21.25], [-1.08, 11.32, 20.88], [1.16, 4.64, 20.54], [0.4, 9.2, 19.8], [1.72, 7.2, 20.04], [-2.59, 10.15, 19.01], [4.52, 3.43, 19.01], [-1.45, 8.19, 18.81], [2.14, 3.28, 18.83], [2.88, 5.68, 18.67], [-0.04, 6.34, 18.61], [0.31, 2.4, 31.24], [-4.78, 9.6, 31.03], [4.14, 7.34, 30.8], [-3.34, 7.57, 30.07], [2.44, 9.75, 30.15], [5.67, 5.18, 30.07], [-1.53, 5.01, 30.18], [0.74, 12.15, 29.76], [-0.26, 3.21, 29.12], [1.29, 1.01, 28.85], [3.61, 8.09, 28.28], [-2.33, 6.14, 28.18], [4.98, 6.15, 27.88], [1.73, 10.74, 27.98], [-3.91, 8.36, 27.68], [-0.13, 13.38, 27.6], [-1.11, 4.42, 26.86], [0.43, 2.22, 26.65], [2.66, 9.45, 26.19], [-4.74, 9.54, 25.7], [1.02, 11.75, 25.65], [4.27, 7.16, 25.66], [-2.98, 7.05, 25.6], [5.89, 4.85, 25.12], [-1.65, 5.16, 24.62], [-0.09, 2.98, 24.43], [2.17, 10.09, 23.67], [-3.8, 8.2, 23.6], [3.57, 8.15, 23.41], [0.31, 12.74, 23.32], [1.14, 1.22, 23.07], [4.96, 6.21, 23.05], [-2.61, 6.49, 22.29], [-0.97, 4.21, 22.15], [1.24, 11.42, 21.45], [0.34, 2.37, 21.08], [6.08, 4.57, 21.07], [2.85, 9.09, 21.26], [-4.37, 9.01, 21.06], [4.43, 6.94, 20.57], [-2.88, 6.8, 19.9], [-1.44, 4.84, 19.89], [0.67, 12.33, 18.95], [-5.17, 10.18, 19.07], [1.95, 10.46, 18.59], [5.39, 5.62, 18.87], [-0.26, 3.24, 18.59], [3.17, 8.48, 18.65]], "largest_force_eV_per_A": 0.044}, "run_times": ["structure search with the learned potential PET-MAD and D3 (156 atoms): 338 s on 16 vCPUs (AMD EPYC).", "r²SCAN+rVV10 relaxation of a slab in our DFT code, 7 runs (60 to 156 atoms): 47 to 431 s each on 16 vCPUs (AMD EPYC, Intel Xeon).", "r²SCAN+rVV10 single point of a slab in our DFT code, 7 runs (60 to 156 atoms): 54 to 835 s each on 16 vCPUs (AMD EPYC, Intel Xeon)."]}